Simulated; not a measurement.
{"material": "amorphous Fe₇₂B₂₃Al₅", "nominal_atomic_percent": {"Al": 5.0, "B": 23.0, "Fe": 72.0}, "how_its_cells_were_made": "The learned potential PET-OMat-S 1.0 cooled 4 melts of about 100 atoms (starting temperature 2300 to 2600 K) at 64 to 73 K/ps, with its pressure corrected to DFT's, to 45% of their starting temperature, and then to 300 K in a few ps. VASP, in r²SCAN at one k-point, with collinear spin from a ferromagnetic start, then relaxed each glass's atoms and volume at 0 K. So fast a quench leaves more disorder than a real glass has, and the composition may really crystallise or unmix.", "cell": "Number 2 of 4. One cell's values scatter about the glass's.", "atoms_in_the_cell": {"Al": 5, "B": 23, "Fe": 72}, "structure": {"method": "A learned potential's quench, relaxed in r²SCAN by VASP.", "cubic_cell_side_angstrom": 10.134, "positions_angstrom": {"Al": [[5.03, 6.33, 7.41], [9.25, 5.03, 8.0], [6.22, 3.83, 6.18], [8.27, 9.16, 9.22], [4.39, 5.7, 2.63]], "B": [[1.36, 9.9, 0.56], [0.12, 4.71, 4.22], [5.24, 0.44, 9.14], [7.05, 3.09, 9.88], [9.98, 0.14, 4.98], [8.19, 2.71, 3.76], [3.97, 9.58, 3.82], [6.77, 7.57, 4.49], [2.96, 4.11, 5.98], [3.66, 0.34, 5.33], [1.71, 7.23, 4.74], [9.71, 2.46, 6.48], [2.44, 2.85, 7.1], [5.35, 2.73, 2.7], [6.2, 1.41, 6.29], [1.6, 3.87, 0.63], [7.76, 10.07, 1.35], [8.79, 6.66, 1.72], [2.12, 1.78, 2.9], [1.34, 8.98, 2.17], [5.33, 3.63, 9.47], [9.32, 2.41, 2.39], [1.63, 0.73, 9.14]], "Fe": [[4.63, 0.03, 7.21], [2.22, 0.52, 6.96], [5.98, 0.54, 2.58], [2.38, 5.65, 1.43], [8.35, 8.84, 5.3], [3.16, 10.03, 1.89], [3.33, 3.38, 2.34], [4.04, 1.49, 3.63], [5.42, 5.9, 9.92], [5.13, 6.32, 4.89], [7.09, 0.01, 7.43], [7.64, 8.55, 2.86], [9.64, 0.3, 7.23], [9.09, 7.78, 7.29], [5.23, 8.18, 3.08], [3.33, 9.78, 9.63], [6.69, 4.36, 3.73], [2.24, 5.16, 4.19], [8.65, 4.07, 5.42], [8.57, 6.45, 3.99], [9.63, 3.13, 0.31], [0.6, 6.42, 2.85], [3.18, 6.3, 9.13], [7.38, 2.35, 1.78], [5.86, 9.93, 4.93], [8.46, 0.57, 3.34], [1.72, 4.31, 8.71], [4.42, 3.94, 4.44], [8.83, 4.52, 2.57], [4.3, 2.19, 6.14], [6.35, 2.13, 4.38], [1.72, 7.74, 0.46], [4.81, 1.82, 0.7], [2.8, 7.75, 3.09], [0.5, 0.79, 2.24], [9.68, 0.83, 10.1], [0.25, 5.4, 0.53], [8.22, 1.34, 5.62], [7.16, 7.65, 0.63], [0.85, 4.06, 6.27], [0.09, 6.31, 5.67], [7.13, 1.03, 9.89], [2.28, 2.45, 4.92], [0.01, 2.33, 4.35], [2.05, 1.89, 0.67], [0.71, 2.26, 8.21], [6.14, 8.16, 6.44], [0.95, 3.62, 2.53], [4.13, 4.15, 7.75], [4.18, 7.65, 0.95], [0.97, 8.64, 6.16], [9.57, 8.81, 1.33], [3.59, 4.11, 0.11], [5.33, 8.35, 8.87], [0.7, 9.06, 8.8], [6.72, 6.31, 2.41], [7.89, 5.15, 0.3], [1.02, 6.65, 8.13], [3.48, 1.97, 8.71], [3.51, 8.3, 5.45], [5.89, 4.13, 1.31], [8.32, 2.43, 8.07], [2.69, 6.16, 6.4], [0.1, 8.54, 3.79], [7.25, 6.88, 8.47], [7.43, 6.14, 6.1], [5.88, 2.17, 8.19], [9.4, 7.15, 9.71], [5.68, 9.5, 0.71], [1.88, 0.06, 4.19], [6.84, 4.54, 8.35], [2.98, 8.28, 7.81]]}}, "density": {"method": "The volume that VASP's r²SCAN gave after the learned potential's quench.", "known_error": "Against 31 measured amorphous metals it was 3% high on average, and its root-mean-square error in a change was 9%.", "g_per_cm3": 7.03}}